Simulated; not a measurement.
{"formula": "Zr3Pd4Zn4", "space_group": "Immm", "property": "orbital make-up of the electronic states", "method": {"name": "r²SCAN, with Löwdin's projections of the states", "program": "our DFT code", "known_error": "In our tests on 61 crystals, our DFT code and VASP agreed within 0.05 eV on a centre and 1 point on a share nine times in ten, but another choice of orbitals often changes a share by 10 to 60% of itself, and typically moves a centre by 0.1 eV, or by 0.3 for an early metal's d and 0.7 for a metal's p."}, "notes": ["Our DFT code projects the states on free atoms' orbitals, made orthogonal by Löwdin's method, and our own script averages over energy, so counts and shares are approximate.", "A shell's centre is the mean energy of the middle 80% of its filled states, over all its element's atoms, and its marks are the means around their 10% and 90% points. Its count includes its share of the bonds, so a formally empty shell has one too.", "In our tests against measurement (in arXiv:1505.05245 and arXiv:2007.11150), r²SCAN put the d states of Zn and Cd 1.6 to 3.2 eV too high.", "Energies are from the Fermi level, and states are counted down to −12 eV, or −17 for Zr 4d and Zn 3d. A shell may have gaps between its marks, so its centre is a mean and needn't be a level. Weight in a distant band can pull a mark far out, and the centre too.", "Densities of states are of both spins, and are converged to about 5%, except beside narrow peaks and in dips. Those at the Fermi level are averaged over about 0.1 eV, so beside a steep edge they take in its tail.", "The rest of the states lies in shells that aren't named, such as most elements' outer s, or in no orbital, as between the atoms. Most metals' empty p shells aren't projected on, so their neighbours' counts and shares take in part of that weight."], "structure": {"cell": {"a": 2.893, "b": 4.404, "c": 28.269}, "sites": [["Zr", "2a", 0, 0, 0], ["Zr", "4j", 0.5, 0, 0.36], ["Pd", "4i", 0, 0, 0.4514], ["Pd", "4j", 0.5, 0, 0.1847], ["Zn", "4i", 0, 0, 0.2634], ["Zn", "4j", 0.5, 0, 0.0931]], "relaxed_in": "r²SCAN", "starting_structure": "a calculated one from the Alexandria database"}, "values": {"filled_shells": {"Zr 4d": {"electrons_per_atom": 3.2, "centre_eV": -2.02, "lower_mark_eV": -5.1, "upper_mark_eV": -0.2}, "Pd 4d": {"electrons_per_atom": 9.3, "centre_eV": -3.38, "lower_mark_eV": -4.7, "upper_mark_eV": -2.0}, "Zn 3d": {"electrons_per_atom": 10.0, "centre_eV": -7.38, "lower_mark_eV": -7.7, "upper_mark_eV": -6.9}}, "states_at_the_fermi_level_per_eV_per_atom": 0.65, "mean_states_per_eV_per_atom_in_ranges_from_the_fermi_level": {"−1.5 to 0 eV": 0.58, "−0.3 to 0 eV": 0.72, "0 to 0.3 eV": 0.55, "0 to 1.5 eV": 0.49}, "shares_at_the_fermi_level_percent": {"Zr 4d": 56, "Pd 4d": 15, "Zn 3d": 1, "the rest": 29}, "states_at_the_fermi_level_per_eV_per_atom_of_its_element": {"Zr 4d": 1.33, "Pd 4d": 0.27, "Zn 3d": 0.01}}, "ground_state": {"method": "r²SCAN", "program": "our DFT code", "energy_above_hull_meV_per_atom": 85, "magnetic_order": "none"}, "notes_on_the_results": {"notes": ["Within 1.5 eV of the Fermi level the density of states, per eV and atom and averaged over about 0.1 eV, is highest (0.73) at −0.20 eV. Within 1.5 eV of the Fermi level it is lowest (0.35) at +1.45 eV."]}, "run_times": {"this_property": ["Our DFT code, r²SCAN single point with density of states (11 atoms, 12×12×12 k-mesh, 23×23×23 k-mesh for the density of states): 95 s on 16 vCPUs (AMD EPYC)."]}}